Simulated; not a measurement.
{"material": "amorphous Fe₅₆Nb₂₀B₁₃Ga₁₁", "nominal_atomic_percent": {"B": 13.0, "Fe": 56.0, "Ga": 11.0, "Nb": 20.0}, "how_its_cells_were_made": "The learned potential PET-OMat-S 1.0 cooled 4 melts of about 100 atoms (starting temperature 3100 to 3300 K) at 87 to 90 K/ps, with its pressure corrected to DFT's, to 45% of their starting temperature, and then to 300 K in a few ps. VASP, in r²SCAN at one k-point, with collinear spin from a ferromagnetic start, then relaxed each glass's atoms and volume at 0 K. So fast a quench leaves more disorder than a real glass has, and the composition may really crystallise or unmix.", "cell": "Number 2 of 4. One cell's values scatter about the glass's.", "atoms_in_the_cell": {"B": 13, "Fe": 56, "Ga": 11, "Nb": 20}, "structure": {"method": "A learned potential's quench, relaxed in r²SCAN by VASP.", "cubic_cell_side_angstrom": 10.797, "positions_angstrom": {"B": [[9.04, 0.12, 0.67], [2.2, 1.98, 9.98], [7.14, 7.01, 5.37], [9.72, 3.0, 5.19], [1.41, 5.92, 6.62], [6.74, 7.83, 1.07], [10.58, 6.03, 3.22], [2.88, 0.52, 9.48], [10.28, 1.81, 8.66], [1.15, 9.46, 4.08], [2.97, 7.02, 2.75], [9.24, 0.06, 5.53], [10.56, 6.42, 6.21]], "Fe": [[0.05, 3.12, 7.03], [2.2, 0.5, 3.88], [0.21, 1.2, 5.5], [8.93, 1.48, 4.0], [1.59, 1.49, 8.02], [3.74, 0.39, 7.39], [3.44, 9.03, 4.09], [5.37, 7.85, 10.31], [10.21, 9.0, 0.83], [5.91, 9.71, 3.58], [9.14, 2.03, 10.42], [2.09, 9.68, 8.37], [3.46, 2.57, 3.05], [10.03, 8.99, 8.87], [2.53, 6.77, 8.37], [7.01, 7.66, 3.26], [9.98, 4.73, 0.3], [4.87, 3.77, 4.46], [3.55, 5.36, 6.58], [10.26, 8.28, 3.21], [7.11, 0.37, 5.21], [0.62, 3.18, 9.93], [0.73, 7.94, 7.33], [8.18, 8.64, 10.66], [9.2, 6.67, 4.61], [4.69, 8.18, 1.99], [6.01, 6.93, 7.5], [7.77, 3.98, 0.51], [10.59, 0.03, 7.48], [7.29, 3.04, 4.68], [6.09, 5.98, 1.64], [3.41, 9.49, 10.63], [10.72, 5.42, 8.1], [0.25, 4.75, 5.0], [4.44, 0.35, 5.08], [1.93, 10.14, 5.98], [0.74, 2.62, 3.74], [2.99, 3.76, 0.24], [4.97, 0.01, 9.53], [10.3, 2.4, 1.53], [4.04, 5.08, 2.38], [5.37, 4.25, 0.1], [8.34, 9.9, 7.09], [7.11, 5.4, 3.88], [9.15, 3.85, 8.94], [6.03, 8.84, 6.0], [9.93, 6.89, 9.94], [6.86, 8.93, 8.71], [7.83, 1.65, 1.81], [8.51, 10.77, 9.33], [5.84, 1.41, 3.41], [0.62, 6.88, 1.42], [1.29, 5.52, 10.21], [6.17, 0.11, 7.47], [10.47, 9.17, 5.56], [8.21, 8.99, 4.86]], "Ga": [[4.46, 8.82, 8.27], [3.31, 7.97, 6.33], [8.24, 9.75, 2.48], [2.64, 4.65, 4.42], [2.09, 4.13, 8.11], [6.25, 3.63, 2.4], [4.48, 5.56, 9.07], [5.98, 5.07, 6.03], [4.05, 10.69, 2.28], [4.85, 1.88, 0.84], [1.28, 8.15, 10.11]], "Nb": [[1.9, 9.08, 1.94], [4.78, 6.77, 4.35], [4.14, 2.56, 8.92], [8.79, 6.64, 1.71], [0.48, 0.24, 10.29], [6.63, 4.14, 8.37], [3.29, 6.62, 0.5], [8.49, 1.82, 7.08], [5.6, 2.35, 6.48], [8.63, 7.39, 7.26], [6.76, 1.88, 9.74], [8.68, 4.75, 6.26], [9.2, 4.1, 3.13], [7.39, 6.22, 9.92], [6.32, 10.22, 0.7], [1.43, 7.16, 4.49], [2.68, 2.31, 5.84], [1.32, 4.56, 2.08], [1.99, 1.48, 1.37], [10.6, 0.12, 2.75]]}}, "density": {"method": "The volume that VASP's r²SCAN gave after the learned potential's quench.", "known_error": "Against 31 measured amorphous metals it was 3% high on average, and its root-mean-square error in a change was 9%.", "g_per_cm3": 7.77}}